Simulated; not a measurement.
{"formula": "Ba3Sr3Ca2", "space_group": "Pmmm", "property": "orbital make-up of the electronic states", "method": {"name": "r²SCAN, with Löwdin's projections of the states", "program": "our DFT code", "known_error": "In our tests on 61 crystals, our DFT code and VASP agreed within 0.05 eV on a centre and 1 point on a share nine times in ten, but another choice of orbitals often changes a share by 10 to 60% of itself, and typically moves a centre by 0.1 eV, or by 0.3 for an early metal's d and 0.7 for a metal's p."}, "notes": ["Our DFT code projects the states on free atoms' orbitals, made orthogonal by Löwdin's method, and our own script averages over energy, so counts and shares are approximate."], "caution": "Some of these results are doubtful; see the notes after them.", "values": {"filled_shells": null, "shares_at_the_fermi_level_percent": null}, "structure": {"cell": {"a": 6.54, "b": 5.268, "c": 12.941}, "sites": [["Ba", "1a", 0, 0, 0], ["Ba", "1c", 0, 0, 0.5], ["Ba", "1f", 0.5, 0.5, 0], ["Sr", "1h", 0.5, 0.5, 0.5], ["Sr", "2r", 0, 0.5, 0.2525], ["Ca", "2s", 0.5, 0, 0.2549]], "relaxed_in": "r²SCAN", "starting_structure": "a calculated one from the Alexandria database"}, "ground_state": {"method": "r²SCAN", "program": "our DFT code", "energy_above_hull_meV_per_atom": 35, "magnetic_order": "antiferromagnetic"}, "notes_on_the_results": {"notes": ["A run for this analysis departs from the ground state's: a moment differs by 0.18 μB. So one of the two isn't converged, or they are in different states. For that reason its figures, which follow, don't count as the crystal's values. Filled states per atom, of the shells that this analysis covers, with their centre, and in brackets their mean energies around the 10% and the 90% mark: Ba 5p, 6.0 electrons at −14.60 eV (−14.77 to −14.46). Energies are from the Fermi level, and states are counted down to −17 eV. A shell may have gaps between its marks, and a little weight in a distant band can pull either one far out.", "A run for this analysis departs from the ground state's: a moment differs by 0.18 μB. So one of the two isn't converged, or they are in different states. For that reason its figures, which follow, don't count as the crystal's values. States at the Fermi level, per eV and per atom of each element: Ba 5d 0.885, Sr 4d 0.678 and Ca 3d 0.436. So the states there are 40% Ba 5d, 30% Sr 4d, 13% Ca 3d and 17% in other orbitals. The d shells of Ba, Sr and Ca are wide enough to take in part of their neighbours' states, so their shares can be too high. All the states, of both spins, per eV and atom: 0.839 at the Fermi level. Below it they average 1.150 over 0.3 eV and 0.932 over 1.5 eV, and above it 1.611 and 1.849. Averaged over about 0.1 eV, the curve that gives those means has 1.320 at its own Fermi level, so the figures at the Fermi level depend much on how the states are smeared and sampled. Within 1.5 eV of the Fermi level, and averaged over about 0.1 eV, that density is highest (2.41) at +0.80 eV. It is lowest (0.61) at the lower end of that range.", "The remaining notes are on the crystal's structure and ground state.", "The crystal's relaxation moved far from the starting structure.", "Only some starts reach its moments, and DFT often gives such a metal moments that the real one lacks, so this one's may not be real."]}, "run_times": {"this_property": ["Our DFT code, r²SCAN single point with density of states, 8 runs (16 atoms, 350-point k-mesh for the density of states, spin-polarised): from 2.6 min to 6.3 min (both of those: 72 k-points) on 16 vCPUs, summing to 34 min.", "Of these, the runs added for the analysis of the shells (methods run: r²SCAN) used 4.1 vCPU-hours.", "Of these, the runs added for the analysis of the Fermi level (methods run: r²SCAN) used 4.9 vCPU-hours.", "A calculation may also rest on runs that weren't added for it."]}}